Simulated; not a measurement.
{"step": "Co(CH3)Cl* → CoCl* + CH3*", "face": "CoAl(110)", "about": "Part of a network of reactions for the thermal atomic layer deposition of CoAl on itself. The slab was cut from the crystal at rev-vdW-DF2's lattice (a = 2.839 Å), and is 6.2 Å thick, with its lowest 50% of atoms held and Al and Co outermost. It's the face that NiAl and RhAl have lowest in rev-vdW-DF2, and its surface energy is 5% above that of CoAl's own lowest, (210), at the middle of the film's range of chemical potentials. In rev-vdW-DF2's tests of this slab with Cl, CO and an adatom, a finer k-mesh than the energies' moved an energy of adsorption by up to 0.02 eV (0.8%), a wider cell (where the site was the same) by 0.006 eV (0.3%), and more held layers by 0.04 eV (1.9%), where the percentages are of those energies' mean size. The clean slab has no moment in rev-vdW-DF2, but r²SCAN+rVV10 has a magnetic state that is 41 meV an atom lower, which isn't used.", "method": "Plane-wave PAW DFT in our DFT code. rev-vdW-DF2 made the structures and vibrations, from starts that learned potentials proposed, and r²SCAN+rVV10, optB88-vdW and RPBE are single points on those structures. optB88-vdW is close kin to rev-vdW-DF2, so their agreement shows little, and RPBE has no dispersion, so it binds large fragments too weakly. A star marks what is adsorbed. Each fragment is alone in its cell on a clean face, where a film that grows is crowded and rough. Energies are electronic, with no zero-point energy unless they say so. The slab is Al32Co32, with its lowest 32 atoms held, in a cell of 0.91 nm² by 22.5 Å, with a dipole correction. Its k-mesh is 2×2 shifted for structures and 3×3 shifted for energies, which are extrapolated from a Gaussian smearing of 0.2 eV. Each energy had a search for lower electronic states. rev-vdW-DF2's also tested for a magnet, and the other methods have spin only where it found one. Wavenumbers are with the slab held still, so by the reduced mass the stretch of a bond to one of its atoms is too low, by up to about half where that atom is much the lighter. Reactants and products are each at their lowest found, and apart, from runs that aren't among those timed here. Atoms count as bonded within 1.22 times the sum of their covalent radii plus 0.1 Å, and hollows of different stacking aren't told apart.", "search": "The learned potential PET-MAD began 18 scans and 40 guesses with the bonds half made, and refined the lowest, which it also tried at 24 other places. Another learned potential climbed from 32 copies of the lowest tops. DFT tried 2 of the lowest paths, and a lower one may exist. Moves between sites and conformers are taken to be faster than the step. One calculator jumped between all these structures, which is the likely cause of any warning on its trajectory's energy.", "known_errors": ["Against 15 barriers of small molecules on Ru, Rh, Ir and NiAl, derived from measurements (three are those of functionals that match molecular beams, one of them RPBE), the mean absolute error was 0.41 eV (46% of the mean size) in rev-vdW-DF2, 0.50 (55%) in r²SCAN+rVV10, 0.35 (39%) in optB88-vdW and 0.16 (18%) in RPBE. On average rev-vdW-DF2 put the 7 from the gas 0.56 eV (77%) too low, the 5 splittings on the surface 0.29 eV (31%) too low and the 3 recombinations 0.28 eV (22%) too high. In rev-vdW-DF2, 29 differences between them of over 0.2 eV (0.87 on average) were 58% off, and 86% had the right sign. So rev-vdW-DF2 missed our pass mark (0.2 eV and 25%, with differences under 50% off and 85% right in sign). RPBE met it. Trends between faces are barely tested. No measured case had a halogen, a precursor or a large ligand, or was on Mo or a silicide.", "In all 26 whole reactions that were checked against tabulated enthalpies (of metal halides, carbonyls and RuO₄), all four methods put the way from the gaseous precursor to the film too far uphill, by a mean 1.6 to 1.9 eV a molecule (47% to 57% of the mean size). Their spread doesn't show this error, and how it's shared among the steps is unknown.", "A random 162 steps were searched again on PET-MAD alone, about three times as hard and from another seed. In rev-vdW-DF2 its top was over 0.1 eV lower (about 14% of a typical barrier) in 24, and that much higher in 11. Only 10 of the lower ones were converged saddles that lead to the products, and those were at most 0.5 eV lower.", "As a test of the program alone, VASP made r²SCAN+rVV10 single points on the same structures for 1099 steps of smaller fragments without spin. Its barriers differed from our DFT code's by a mean 0.004 eV (0.6% of their mean size), and by at most 0.03."], "outcome": "The top is a saddle that was converged on DFT's forces, with a negative curvature along its mode. DFT relaxations from its two sides gave the structures before and after it. Those could stop at 0.05 eV/Å, so either may be a shelf and no true minimum.", "top_above_the_reactants_eV": {"rev-vdW-DF2": 0.13, "optB88-vdW": 0.09, "RPBE": -0.16}, "reaction_energy_eV": {"rev-vdW-DF2": -0.5, "optB88-vdW": -0.49, "RPBE": -0.79, "signs": "agree"}, "rates": {"about": "By transition-state theory, at kT/h over the highest in free energy of the top and the two sides, with no tunnelling, diffusion or count of equivalent paths. Where two fragments meet, a constant is per site, and is to be multiplied by both coverages. The adsorbate's atoms vibrate harmonically on a rigid slab, with imaginary modes and those under 50 cm⁻¹ raised to that, which understates the entropy of what is loosely bound.", "°C": [200, 300, 400], "forward": {"rev-vdW-DF2_zero_point_change_to_the_top_eV": -0.03, "rev-vdW-DF2_prefactor_over_the_top_at_300_°C_per_s": "3.0e+13", "log10_rate_constant_per_s": {"rev-vdW-DF2": [12.3, 12.6, 12.8], "r²SCAN+rVV10": [10.2, 10.8, 11.3], "optB88-vdW": [12.7, 12.9, 13.1], "RPBE": [13.0, 13.1, 13.1], "range": [2.8, 2.3, 1.8], "range_without_RPBE": [2.5, 2.1, 1.8]}}, "backward": {"rev-vdW-DF2_zero_point_change_to_the_top_eV": 0.01, "rev-vdW-DF2_prefactor_over_the_top_at_300_°C_per_s": "7.2e+12", "log10_rate_constant_per_s": {"rev-vdW-DF2": [6.1, 7.3, 8.1], "r²SCAN+rVV10": [5.0, 6.4, 7.4], "optB88-vdW": [6.6, 7.7, 8.5], "RPBE": [3.7, 5.2, 6.3], "range": [2.9, 2.5, 2.2], "range_without_RPBE": [1.6, 1.3, 1.1]}}}, "in_rev-vdW-DF2": {"apart": {"Co(CH3)Cl*": "Co to 2 Al and 2 Co; C to 1 Co; Cl to 1 Co", "CoCl*": "Co to 2 Al and 2 Co", "CH3*": "C to 1 Al and 2 Co"}, "along_the_path": {"before": {"eV_against_the_top_on_the_structures_mesh": 0.0, "parting_Co1–C2_Å": 2.18, "bonded": "Co to 2 Al and 2 Co; C to 1 Co"}, "top": {"eV_against_the_top_on_the_structures_mesh": 0.0, "parting_Co1–C2_Å": 2.31, "bonded": "Co to 2 Al and 2 Co; C to 1 Co"}, "after": {"eV_against_the_top_on_the_structures_mesh": -0.41, "parting_Co1–C2_Å": 3.12, "bonded": "Co to 2 Al and 2 Co; C to 1 Al and 2 Co; H to 1 Co"}}, "at_the_top": {"bonds_to_the_slab_Å": {"Co1–Co(s)": [2.23, 2.35], "Co1–Al(s)": [2.59, 2.64], "C2–Co(s)": [2.08]}, "own_bonds_Å": {"Co1–C2": 2.31, "C2–H3": 1.11, "C2–H4": 1.12, "C2–H5": 1.1, "Co1–Cl6": 2.11}, "bader_charge_e": -0.72, "bader_charges_e": {"Co1": 0.12, "C2": -0.34, "H3": 0.01, "H4": 0.01, "H5": 0.0, "Cl6": -0.52}, "work_function_eV": {"clean": 5.0, "with_it": 5.4}, "d_band_centre_of_the_bonded_atoms_when_clean_eV": -0.72, "moment_of_the_cell_μB": 3.31, "largest_move_of_a_slab_atom_Å": 0.2, "wavenumbers_cm-1": "21i 26 80 106 117 153 176 184 377 401 604 701 1221 1352 1394 2740 2842 2938", "structure_Å": "Co1 0.00 0.00 1.64; C2 1.52 1.71 1.95; H3 1.73 2.79 2.07; H4 0.70 1.57 2.70; H5 2.40 1.18 2.34; Cl6 -0.74 -0.92 3.39; Al(s) -1.56 1.30 0.03; Al(s) 1.78 -1.07 0.02; Co(s) -0.71 -1.06 -0.18; Co(s) 0.98 1.33 -0.02"}}, "notes": ["In RPBE the top lies below the reactants or the products, so the barrier is only the rise to the higher of those."], "doubts": ["Some of these results are doubtful; see the notes after them."], "notes_on_the_results": {"doubts": ["Co(CH3)Cl* has a moment, but r²SCAN+rVV10 would make the whole slab a magnet. So that method ran without spin, and its energy includes rev-vdW-DF2's change with spin, of -0.01 eV.", "CoCl* has a moment, but r²SCAN+rVV10 would make the whole slab a magnet. So that method ran without spin, and its energy includes rev-vdW-DF2's change with spin, of -0.49 eV.", "CoCl* had the program's warning on its electronic state: lower energy magnetic state.", "The top has a moment, but r²SCAN+rVV10 would make the whole slab a magnet. So that method ran without spin, and its energy includes rev-vdW-DF2's change with spin, of -0.54 eV."]}, "run_times": ["a search for a fragment's poses with the learned potential PET-MAD (70 atoms): 577 s on 16 vCPUs (AMD EPYC).", "a search for a step's saddles with the learned potential PET-MAD (70 atoms): 1,441 s on 16 vCPUs (AMD EPYC).", "rev-vdW-DF2 search for a saddle and its ends in our DFT code, with the learned potential PET-MAD choosing the steps, 2 runs (70 atoms): 558 to 1,724 s each on 16 vCPUs (AMD EPYC).", "rev-vdW-DF2 relaxation of a slab in our DFT code (64 atoms): 17 s on 16 vCPUs (AMD EPYC).", "rev-vdW-DF2 single point on a slab in our DFT code, with a search for lower electronic states, 4 runs (64 to 70 atoms): 11 to 540 s each on 16 vCPUs (AMD EPYC).", "r²SCAN+rVV10 single point on a slab in our DFT code, with a search for lower electronic states, 2 runs (64 to 70 atoms): 62 to 137 s each on 16 vCPUs (AMD EPYC).", "optB88-vdW single point on a slab in our DFT code, with a search for lower electronic states, 2 runs (64 to 70 atoms): 23 to 571 s each on 16 vCPUs (AMD EPYC).", "RPBE single point on a slab in our DFT code, with a search for lower electronic states, 2 runs (64 to 70 atoms): 15 to 445 s each on 16 vCPUs (AMD EPYC).", "searches for saddles and their ends with a learned potential, and not DFT (70 atoms): 12 s on one shared H100.", "rev-vdW-DF2 force constants of an adsorbate by finite differences in our DFT code (70 atoms): 529 s on 16 vCPUs (AMD EPYC)."]}